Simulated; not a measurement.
{"formula": "Fr5CuPoO2", "space_group": "P4/mmm", "property": "Bader charges", "method": {"name": "r²SCAN+rVV10, with Bader's analysis of the density", "program": "our DFT code", "known_error": "In our tests on over 100 crystals, our DFT code's and VASP's mean charges of an element differed by 0.01 e in the median, and by about 0.3 e at most, in perchlorates, where our DFT code's match a calculation with all the electrons."}, "notes": ["A Bader charge is not an oxidation state: in a salt it's usually smaller, and in an alloy it also counts how the atoms share the space.", "Our own script averages the atoms' charges, and gives any maximum of the density on a bond between two like atoms of a non-metal or metalloid to those atoms.", "The values leave out spin–orbit coupling.", "The remaining notes are on the crystal's structure and ground state.", "Nearly all the compounds of Fr and Po from which the hull is built are copies of like elements' compounds, so a missing competing phase is likelier than usual.", "Without spin–orbit coupling, the gap in r²SCAN+rVV10 of a compound of Pb, Bi or Po can be far wider than the real one, as it is in PbTe and Bi₂Te₃."], "values": {"mean_charges_e": {"Fr": 0.74, "Cu": 0.33, "Po": -1.37, "O": -1.34}, "mean_basin_volumes_Å3": {"Fr": 43.2, "Cu": 25.5, "Po": 64.2, "O": 17.2}}, "structure": {"cell": {"a": 6.07, "c": 9.649}, "sites": [["Fr", "1a", 0, 0, 0], ["Fr", "4i", 0, 0.5, 0.2796], ["Cu", "1b", 0, 0, 0.5], ["Po", "1c", 0.5, 0.5, 0], ["O", "2g", 0, 0, 0.3149]], "relaxed_in": "r²SCAN+rVV10", "starting_structure": "a guess, made by putting other elements into another crystal's structure, with its cell estimated from like compounds, by learned potentials and a fit to DFT's volumes"}, "ground_state": {"method": "r²SCAN+rVV10", "program": "our DFT code", "energy_above_hull_meV_per_atom": 0, "magnetic_order": "none"}, "notes_on_the_results": {"notes": ["The basins leave out 4% of the cell, where the density is under 0.001 electrons per bohr³."]}, "run_times": {"this_property": ["Our DFT code, r²SCAN+rVV10 single point with Bader charges (9 atoms, 108 k-points): 53 s on 4 vCPUs (Intel Xeon)."]}}